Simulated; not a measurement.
{"formula": "RbHPO3F", "space_group": "P2_1/c", "property": "orbital make-up of the electronic states", "method": {"name": "r²SCAN, with Löwdin's projections of the states", "program": "our DFT code", "known_error": "In our tests on 61 crystals, our DFT code and VASP agreed within 0.05 eV on a centre and 1 point on a share nine times in ten, but another choice of orbitals often changes a share by 10 to 60% of itself, and typically moves a centre by 0.1 eV, or by 0.3 for an early metal's d and 0.7 for a metal's p."}, "notes": ["Our DFT code projects the states on free atoms' orbitals, made orthogonal by Löwdin's method, and our own script averages over energy, so counts and shares are approximate.", "A shell's centre is the mean energy of the middle 80% of its filled states, over all its element's atoms, and its marks are the means around their 10% and 90% points. Its count includes its share of the bonds, so a formally empty shell has one too.", "What a shell has below the lowest energy that is counted, as in the 2s bands of N, O and F, is left out, so its count can be short.", "Energies are from the valence-band top, and states are counted down to −12 eV, or −17 for Rb 4p. A shell may have gaps between its marks, so its centre is a mean and needn't be a level. Weight in a distant band can pull a mark far out, and the centre too.", "The shares of the highest filled and the lowest empty state are means over any states that are degenerate with them. Those within 0.3 eV can differ, since a flatter band nearby can outweigh that state.", "These states are calculated without spin–orbit coupling, which would split Rb 4p.", "The remaining notes are on the crystal's structure and ground state.", "The gap in r²SCAN is typically 20 to 30% too narrow, by our tests."], "caution": "Some of these results are doubtful; see the notes after them.", "structure": {"cell": {"a": 7.426, "b": 15.616, "c": 9.082, "beta": 126.22}, "sites": [["Rb", "4e", 0.0197, 0.0494, 0.2752], ["Rb", "4e", 0.316, 0.2038, 0.7534], ["H", "4e", 0.2111, 0.5947, 0.6072], ["H", "4e", 0.3464, 0.6191, 0.028], ["P", "4e", 0.1346, 0.7008, 0.7211], ["P", "4e", 0.4937, 0.0339, 0.2324], ["O", "4e", 0.0397, 0.2317, 0.3672], ["O", "4e", 0.1274, 0.6358, 0.8395], ["O", "4e", 0.1653, 0.6581, 0.5809], ["O", "4e", 0.2622, 0.5023, 0.6208], ["O", "4e", 0.3098, 0.0238, 0.6639], ["O", "4e", 0.5016, 0.1094, 0.3505], ["F", "4e", 0.3702, 0.7527, 0.3531], ["F", "4e", 0.4867, 0.5837, 0.4105]], "relaxed_in": "r²SCAN", "starting_structure": "a measured one from the Crystallography Open Database"}, "values": {"filled_shells": {"Rb 4p": {"electrons_per_atom": 6.0, "centre_eV": -7.82, "lower_mark_eV": -8.0, "upper_mark_eV": -7.4}, "H 1s": {"electrons_per_atom": 0.4, "centre_eV": -7.43, "lower_mark_eV": -9.1, "upper_mark_eV": -4.0}, "P 3p": {"electrons_per_atom": 1.1, "centre_eV": -4.67, "lower_mark_eV": -7.6, "upper_mark_eV": -1.6}, "O 2p": {"electrons_per_atom": 5.0, "centre_eV": -2.19, "lower_mark_eV": -6.3, "upper_mark_eV": -0.3}, "F 2p": {"electrons_per_atom": 5.6, "centre_eV": -4.84, "lower_mark_eV": -7.6, "upper_mark_eV": -2.5}}, "shares_within_0.3_eV_of_the_valence_band_top_percent": {"O 2p": 96, "F 2p": 1, "P 3p": 1, "the rest": 2}, "shares_within_0.3_eV_of_the_conduction_band_bottom_percent": {"H 1s": 3, "O 2p": 2, "F 2p": 1, "the rest": 94}, "shares_of_the_highest_filled_state_percent": {"O 2p": 96, "P 3p": 1, "F 2p": 1, "the rest": 2}, "shares_of_the_lowest_empty_state_percent": {"H 1s": 3, "O 2p": 1, "the rest": 96}}, "ground_state": {"method": "r²SCAN", "program": "our DFT code", "energy_above_hull_meV_per_atom": 0, "magnetic_order": "none"}, "notes_on_the_results": {"notes": ["The highest energy at which Rb 4p holds most of the states is −7.56 eV, and the next band begins 0.60 eV above that.", "The rest of the states lies in shells that aren't named, such as most elements' outer s, or in no orbital, as between the atoms. At the conduction-band bottom it is so large that the named shells are a poor description. Most metals' empty p shells aren't projected on, so their neighbours' counts and shares take in part of that weight.", "The remaining notes are on the crystal's structure and ground state.", "Learned potentials relaxed some other structures of this formula and put them higher, and DFT didn't calculate them, so one may still be lower."]}, "run_times": {"this_property": ["Our DFT code, r²SCAN single point with density of states (56 atoms, 48 k-points, 256-point k-mesh for the density of states): 2.3 min on 16 vCPUs (AMD EPYC)."]}}